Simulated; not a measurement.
{"title": "On NiCl₂(10-14) with one added NiCl₂ unit, one Ni atom takes 2 NH₃", "sort": "ligand addition", "process": "A model of a step in thermal atomic layer etching. Materials and reagents are varied systematically, so this pair needn't be a known or workable etch.", "surface": "NiCl₂(10-14) with one added NiCl₂ unit. The reacting atom is the added Ni. As prepared it has 4 Cl as neighbours, of which 1 Cl is terminal. But the starting surface here is a rebuilt form that a search found, 0.07 eV below the prepared one in r²SCAN+rVV10, in which the Ni atom has moved 2.9 Å and has 4 Cl as neighbours.", "notation": "Each energy is that of its equation's right side less the left, so it's negative where energy is released. What isn't in square brackets is a gas.", "series": [{"series": "On chlorides, heavier halides and chlorinated surfaces, a metal atom takes 2 NH₃", "what_changes": "the surface", "here": "NiCl₂(10-14) with one added NiCl₂ unit"}, {"series": "On NiCl₂(10-14) with one added NiCl₂ unit, one Ni atom takes 2 of a neutral base", "what_changes": "the ligand", "here": "NH₃"}, {"series": "On NiCl₂(10-14) with one added NiCl₂ unit, one Ni atom takes one NH₃ after another", "what_changes": "their number", "here": 2}], "method": {"slab": "The slab was cut from the crystal, at r²SCAN+rVV10's lattice, as a stoichiometric and nonpolar one whose ending the learned potential PET-MAD chose. Both its sides were relaxed in r²SCAN+rVV10 before its lowest atoms were held. One formula unit was then put on top, in the lowest place that the potential found, as a model of a rough surface. Its ions start in high spin, all parallel. The searches for lower electronic states keep that order, and no Hubbard U is used. For this record DFT relaxed all but the 18 held atoms of the slab's 75 (Ni₂₅Cl₅₀), in a periodic cell of 12.48 by 12.48 Å at 112° (1.44 nm²) that is 30 Å high.", "dft": "Plane-wave PAW DFT in our DFT code, with a cutoff of 570 eV (around which the plane waves fade out), the Γ point alone, Gaussian smearing of 0.02 eV and a dipole correction. Each gas is one molecule in a box, at the same cutoff. Structures were converged on r²SCAN+rVV10's own forces, to 0.03 eV/Å unless a doubt says otherwise, by our optimiser, in which a learned potential only chooses the next point. Each energy is then a single point with a search for lower electronic states, magnetic ones included. The values in HSE06-D3(BJ), rev-vdW-DF2, RPBE and ωB97M-V are such single points on r²SCAN+rVV10's structures, and not those methods' own minima or saddles. RPBE has no dispersion term, so can put a state that dispersion binds, as it does a large adsorbed molecule, far too high.", "search": "Each changed surface was searched with the potential PET-MAD-S 1.6, learned from r²SCAN without spin, with D3(BJ) added, in 240 to 528 relaxations from random starts, short hot dynamics, ligands placed anew and hops of anions. That potential was shown Mg in place of Ni, and Zn for the reacting atom. The lowest forms were then annealed and ranked again by a second learned potential, for further starts. Only forms in which every ligand is whole and bonded to the reacting atom, and no other metal atom has moved by over 1.6 Å, were counted. Those counts include a deeper search, from new starts and with more moves of anions, for the surface with 2 NH₃ on its Ni atom and the surface without its Ni atom and 2 Cl. The vacancy was also searched without the limit on moves, which gained 0.1 eV at most. More starts were then made from these states' forms and their relatives' (with other ligands, or more or fewer, on this slab or a like one), and most were first relaxed and ranked with a second learned potential. Such a start led DFT to the given form of [the starting surface]. This record's counts and times leave out that ranking, and the starts that weren't kept. Molecules' shapes and spins were searched with the learned potential OrbMol-v2. DFT relaxed the lowest one or few of each, and its own lowest is given. A lower form may exist.", "crystal": "The bulk crystal is NiCl₂ in the space group R-3m, relaxed in r²SCAN+rVV10, with a 7×7×7 mesh of k-points. It starts as a ferromagnet, and its largest moment in μB ends at 1.7 in HSE06-D3(BJ), 1.5 in RPBE, 1.4 in rev-vdW-DF2, 1.6 in r²SCAN+rVV10 and 1.7 in ωB97M-V."}, "known_errors": ["This sort of step hasn't been checked against measurements on surfaces.", "A search with twice the effort and another seed led DFT to a form of one of the changed surfaces over 0.1 eV lower in 11 of 46 repeated cases (by up to 1.33 eV). Those repeats were made without any deeper search. On halides, slabs with 1.5 to 2.1 times the atoms changed 12 cases' energies by 0.076 eV on average (2.1% of their mean size), and by at most 0.22. VASP, on the same structures and where it found the same total moments, changed 26 cases' energies by 0.035 eV on average (1.3% of their mean size), and by at most 0.18. A finer k-mesh changed 24 cases' energies by 0.007 eV on average (0.2% of their mean size), and by at most 0.08.", "With two or more ligands on the atom, one search alone can miss a far lower form. ", "Molecules and crystals passed our check of the changes between like cases, against measured or tabulated enthalpies, which include the vibrations that these energies lack. r²SCAN+rVV10's mean errors, with their shares of the enthalpies' mean size, were 0.17 eV (5%) for 19 sublimations of halides, 0.10 eV (9%) for 13 gaseous dimers and adducts, 0.31 eV (33%) for 9 gas reactions that each exchange two to four F for Cl (half of it from InF₃ alone) and 0.33 eV (35%) for 4 reactions that form gaseous acetylacetonates. In the first two groups its values mostly lie above the enthalpies. On r²SCAN+rVV10's structures the four shares were 4, 8, 50 and 52% in HSE06-D3(BJ); 11, 10, 39 and 46% in rev-vdW-DF2; 43, 42, 41 and 53% in RPBE; 4, 5, 35 and 24% in ωB97M-V.", "Energies are electronic ones, extrapolated to no smearing, with no zero-point, thermal or entropy terms and no spin–orbit coupling. They hold for this slab and coverage, and the slab's size wasn't varied for this case.", "These are differences between minima. No barrier was calculated, nor any decomposition of the ligands, and each gas is the one written molecule, though some would condense or form larger ones."], "values": [{"quantity": "energy to take up the last ligand", "definition": "[the surface with 1 NH₃ on its Ni atom] + NH₃ → [the surface with 2 NH₃ on its Ni atom]", "eV": {"r²SCAN+rVV10": -1.28, "HSE06-D3(BJ)": -1.2, "rev-vdW-DF2": -1.09, "RPBE": -0.58, "ωB97M-V": -1.29}, "agreement": "The 4 methods with dispersion agree on the sign, and span 0.20 eV, or 16% of r²SCAN+rVV10's value. RPBE, without dispersion, has the same sign as r²SCAN+rVV10."}, {"quantity": "energy for the atom to leave with its ligands", "definition": "[the surface with 2 NH₃ on its Ni atom] → [the surface without its Ni atom and 2 Cl] + NiCl₂(NH₃)₂", "eV": {"r²SCAN+rVV10": 2.06, "HSE06-D3(BJ)": 2.11, "rev-vdW-DF2": 1.13, "RPBE": -0.07, "ωB97M-V": 2.22}, "agreement": "The 4 methods with dispersion agree on the sign, and span 1.09 eV, or 53% of r²SCAN+rVV10's value. RPBE, without dispersion, has the opposite sign to r²SCAN+rVV10."}, {"quantity": "energy for the atom to leave as its plain halide", "definition": "[the starting surface] → [the surface without its Ni atom and 2 Cl] + NiCl₂", "eV": {"r²SCAN+rVV10": 1.54, "HSE06-D3(BJ)": 1.44, "rev-vdW-DF2": 1.03, "ωB97M-V": 1.49}}, {"quantity": "energy of the whole removal from this site", "definition": "[the starting surface] + 2 NH₃ → [the surface without its Ni atom and 2 Cl] + NiCl₂(NH₃)₂", "eV": {"r²SCAN+rVV10": -0.94, "HSE06-D3(BJ)": -0.82, "rev-vdW-DF2": -1.57, "RPBE": -1.71, "ωB97M-V": -0.81}, "agreement": "The 4 methods with dispersion agree on the sign, and span 0.76 eV, or 81% of r²SCAN+rVV10's value. RPBE, without dispersion, has the same sign as r²SCAN+rVV10."}, {"quantity": "energy of the whole removal from the bulk crystal", "definition": "[one Ni atom's share of the bulk crystal] + 2 NH₃ → NiCl₂(NH₃)₂", "eV": {"HSE06-D3(BJ)": 0.3, "rev-vdW-DF2": -0.57, "RPBE": -0.96, "ωB97M-V": 0.32}}], "notes": ["With 1 NH₃, the Ni atom has moved 5.3 Å from its place in the rebuilt surface.", "With 2 NH₃, a form with a ligand on a neighbouring atom may lie lower.", "With 2 NH₃, the Ni atom has moved 5.1 Å from its place in the rebuilt surface.", "For NiCl₂(NH₃)₂, a form whose total moment is 2 μB larger lies only 0.13 eV higher in r²SCAN+rVV10. The other methods didn't calculate it.", "In rev-vdW-DF2 a slab has next to no gap where r²SCAN+rVV10 gives it one, so those values are less sure.", "RPBE's values are less sure, since the program warned of the starting surface (lower energy magnetic state)."], "states": {"about": "All of these are r²SCAN+rVV10's, unless a key names another method. An atom's number is its place in the cell, and a bonded neighbour is any atom within about 1.3 times the sum of the covalent radii. Atoms' moments are Hirshfeld's. A slab's gap and edges are those of the whole thin slab at its k-points, surface states and underside included, so they aren't the material's own. Where a molecule has no bound empty level, its LUMO is a state of its box. The dipole is the whole cell's, and is positive where its positive end is on top. Numbers differ from state to state. Positions are those of the reacting atom, its ligands and their bonded neighbours, or of the atoms around a vacancy, with the vacuum along +z.", "each": [{"state": "the starting surface", "formula": "Ni₂₅Cl₅₀", "other_starts_relaxed_by_dft_lie_higher_by_eV": [0.07], "bonded_neighbours_Å": {"Ni73": "Cl74 2.17, Cl75 2.17, Cl66 2.31, Cl57 2.39"}, "bonds_that_tie_it_to_the_surface_Å": {"Ni73": [2.17, 2.17, 2.31, 2.39]}, "bader_charges_e": {"Ni73": 1.08}, "moments_muB": {"cell": 50.0, "Ni73": 1.66, "sizes on the other Ni": "1.59 to 1.62"}, "gap_eV": {"r²SCAN+rVV10": 1.29, "HSE06-D3(BJ)": 3.14}, "band_edges_from_the_vacuum_eV": {"r²SCAN+rVV10": {"highest_filled": -6.88, "lowest_empty": -5.59}, "HSE06-D3(BJ)": {"highest_filled": -7.68, "lowest_empty": -4.53}}, "dipole_e_Å": -0.1, "positions_Å": "Cl57 4.58 16.04 13.82; Cl66 2.78 13.38 14.08; Ni73 3.72 14.78 15.66; Cl74 5.49 13.60 16.13; Cl75 1.97 15.98 16.12"}, {"state": "the surface with 1 NH₃ on its Ni atom", "formula": "Ni₂₅NH₃Cl₅₀", "other_starts_relaxed_by_dft_lie_higher_by_eV": [0.0, 0.36, 0.45], "bonded_neighbours_Å": {"Ni73": "N76 2.00, Cl75 2.20, Cl66 2.25, Cl63 2.30"}, "bonds_that_tie_it_to_the_surface_Å": {"Ni73": [2.2, 2.25, 2.3]}, "ligands'_bonds_to_metal_atoms_Å": ["NH₃: N76–Ni73 2.00"], "rise_from_its_starting_place_Å": 0.23, "bader_charges_e": {"Ni73": 1.09, "N76": -1.11, "sum over the ligands": 0.15}, "moments_muB": {"cell": 50.0, "Ni73": 1.64, "sizes on the other Ni": "1.59 to 1.62"}, "gap_eV": {"r²SCAN+rVV10": 1.57, "HSE06-D3(BJ)": 3.4}, "dipole_e_Å": 0.47}, {"state": "the surface with 2 NH₃ on its Ni atom", "formula": "Ni₂₅N₂H₆Cl₅₀", "other_starts_relaxed_by_dft_lie_higher_by_eV": [0.0, 0.59, 0.71, 0.87], "bonded_neighbours_Å": {"Ni73": "N76 2.07, N80 2.07, Cl63 2.32, Cl66 2.34, Cl75 2.34"}, "bonds_that_tie_it_to_the_surface_Å": {"Ni73": [2.32, 2.34, 2.34]}, "ligands'_bonds_to_metal_atoms_Å": ["NH₃: N76–Ni73 2.07", "NH₃: N80–Ni73 2.07"], "rise_from_its_starting_place_Å": 0.22, "bader_charges_e": {"Ni73": 1.14, "N76": -1.1, "N80": -1.1, "sum over the ligands": 0.24}, "moments_muB": {"cell": 50.0, "Ni73": 1.63, "sizes on the other Ni": "1.59 to 1.62"}, "gap_eV": {"r²SCAN+rVV10": 1.3, "HSE06-D3(BJ)": 3.33}, "band_edges_from_the_vacuum_eV": {"r²SCAN+rVV10": {"highest_filled": -5.78, "lowest_empty": -4.48}, "HSE06-D3(BJ)": {"highest_filled": -6.74, "lowest_empty": -3.41}}, "dipole_e_Å": 0.56, "positions_Å": "Cl63 -1.24 7.42 13.56; Cl66 -1.72 9.70 16.02; Ni73 -1.25 7.41 15.88; Cl75 1.05 7.83 16.02; N76 -0.80 5.39 16.00; H77 -0.76 4.99 16.93; H78 0.13 5.29 15.59; H79 -1.42 4.81 15.44; N80 -3.28 7.06 16.00; H81 -3.67 6.94 16.92; H82 -3.58 6.28 15.42; H83 -3.73 7.90 15.60"}, {"state": "NH₃", "formula": "NH₃", "bader_charges_e": {"N1": -1.05}}, {"state": "the surface without its Ni atom and 2 Cl", "formula": "Ni₂₄Cl₄₈", "other_starts_relaxed_by_dft_lie_higher_by_eV": [0.0], "bonded_neighbours_Å": {"Cl57": "Ni16 2.41, Ni22 2.41, Ni23 2.41", "Cl65": "Ni22 2.30, Ni23 2.30", "Ni22": "Cl64 2.30, Cl65 2.30, Cl46 2.32, Cl55 2.41, Cl57 2.41", "Ni23": "Cl60 2.30, Cl65 2.30, Cl48 2.32, Cl72 2.41, Cl57 2.41", "Cl72": "Ni19 2.41, Ni23 2.41, Ni24 2.41", "Ni24": "Cl60 2.30, Cl61 2.30, Cl58 2.32, Cl72 2.41, Cl59 2.41", "Ni19": "Cl53 2.38, Cl50 2.39, Cl51 2.39, Cl58 2.39, Cl48 2.39, Cl72 2.41"}, "moments_muB": {"cell": 48.0, "sizes on the other Ni": "1.59 to 1.62"}, "gap_eV": {"r²SCAN+rVV10": 1.77, "HSE06-D3(BJ)": 3.66}, "dipole_e_Å": -0.01, "positions_Å": "Ni19 12.09 2.51 11.15; Ni22 6.80 3.92 13.48; Ni23 9.66 1.99 13.48; Ni24 12.52 0.06 13.48; Cl57 9.17 4.35 13.55; Cl65 7.41 1.73 13.86; Cl72 12.03 2.42 13.55"}, {"state": "NiCl₂(NH₃)₂", "formula": "NiN₂H₆Cl₂", "bonded_neighbours_Å": {"Ni1": "N4 1.90, N8 1.90, Cl2 2.15, Cl3 2.16"}, "bader_charges_e": {"Ni1": 0.86, "Cl2": -0.63, "Cl3": -0.63, "N4": -1.04, "N8": -1.04}, "homo_lumo_gap_eV": {"r²SCAN+rVV10": 1.99, "HSE06-D3(BJ)": 4.46}, "positions_Å": "Ni1 8.57 8.05 8.11; Cl2 9.06 9.51 9.62; Cl3 8.09 6.59 6.60; N4 10.02 6.96 8.68; H5 9.67 6.03 8.92; H6 10.48 7.37 9.48; H7 10.68 6.85 7.92; N8 7.12 9.12 7.52; H9 7.21 9.29 6.52; H10 7.09 9.99 8.03; H11 6.25 8.61 7.65"}, {"state": "NiCl₂", "formula": "NiCl₂", "bonded_neighbours_Å": {"Ni1": "Cl3 2.04, Cl2 2.04"}, "bader_charges_e": {"Ni1": 0.99, "Cl3": -0.49}, "moments_muB": {"molecule": 2.0, "Ni1": 1.55, "Cl2": 0.22, "Cl3": 0.22}}]}, "run_times": ["r²SCAN+rVV10 relaxation in our DFT code, with the learned potential PET-MAD choosing the steps, 14 runs (72 to 83 atoms): 136 to 1,025 s each on 16 vCPUs (AMD EPYC, Intel Xeon, Intel Xeon 6975P-C).", "r²SCAN+rVV10 single point in our DFT code, with a search for lower electronic states, 14 runs (72 to 83 atoms): 99 to 484 s each on 16 vCPUs (AMD EPYC, AMD EPYC 9755, AMD EPYC 9R45, Intel Xeon, Intel Xeon Platinum 8488C).", "search for low forms with the learned potential PET-MAD and D3(BJ), 7 runs (72 to 83 atoms): 688 to 1,983 s each on 16 vCPUs (AMD EPYC, Intel Xeon).", "search for low forms with the learned potential PET-MAD and D3(BJ) (75 atoms): 799 s on 32 vCPUs (AMD EPYC).", "rev-vdW-DF2 single point in our DFT code, with a search for lower electronic states, 4 runs (72 to 83 atoms): 93 to 314 s each on 16 vCPUs (AMD EPYC, AMD EPYC 9755).", "RPBE single point in our DFT code, with a search for lower electronic states, 4 runs (72 to 83 atoms): 63 to 120 s each on 16 vCPUs (AMD EPYC, AMD EPYC 9755, Intel Xeon).", "HSE06-D3(BJ) single point in our DFT code, with a search for lower electronic states (75 atoms): 23 s on one H100.", "ωB97M-V single point in our DFT code, with a search for lower electronic states (75 atoms): 65 s on one H100.", "anneals by molecular dynamics, and relaxations with a learned potential, and not DFT, 4 runs (72 to 83 atoms): 70 to 127 s each on one shared H100.", "HSE06-D3(BJ) single point in our DFT code, with a search for lower electronic states, 2 runs (79 to 83 atoms): 477 to 1,997 s each on 16 vCPUs (AMD EPYC, Intel Xeon).", "ωB97M-V single point in our DFT code, with a search for lower electronic states, 2 runs (79 to 83 atoms): 4,093 to 4,286 s each on 16 vCPUs (Intel Xeon).", "search for a molecule's low forms with the learned potential OrbMol-v2, 3 runs (3 to 11 atoms): 17 to 25 s each on 8 vCPUs (AMD EPYC).", "r²SCAN+rVV10 relaxation of a molecule in our DFT code, with the learned potential OrbMol-v2 choosing the steps, 4 runs (3 to 11 atoms): 15 to 100 s each on 16 vCPUs (AMD EPYC).", "r²SCAN+rVV10 single point of a molecule in our DFT code, with a search for lower electronic states, 3 runs (3 to 11 atoms): 36 to 163 s each on 8 vCPUs (AMD EPYC).", "rev-vdW-DF2 single point of a molecule in our DFT code, with a search for lower electronic states, 3 runs (3 to 11 atoms): 23 to 86 s each on 8 vCPUs (AMD EPYC).", "RPBE single point of a molecule in our DFT code, with a search for lower electronic states, 3 runs (3 to 11 atoms): 12 to 43 s each on 8 vCPUs (AMD EPYC).", "HSE06-D3(BJ) single point of a molecule in our DFT code, with a search for lower electronic states (4 atoms): 23 s on 8 vCPUs (AMD EPYC).", "ωB97M-V single point of a molecule in our DFT code, with a search for lower electronic states (4 atoms): 68 s on 8 vCPUs (AMD EPYC).", "HSE06-D3(BJ) single point in our DFT code, with a search for lower electronic states (72 atoms): 20 s on one H200.", "ωB97M-V single point in our DFT code, with a search for lower electronic states (72 atoms): 67 s on one H200.", "r²SCAN+rVV10 single point of a molecule in our DFT code, with a search for lower electronic states (11 atoms): 78 s on 16 vCPUs (Intel Xeon).", "HSE06-D3(BJ) single point of a molecule in our DFT code, with a search for lower electronic states (11 atoms): 17 s on one H100.", "ωB97M-V single point of a molecule in our DFT code, with a search for lower electronic states (11 atoms): 25 s on one H100.", "HSE06-D3(BJ) single point of a molecule in our DFT code, with a search for lower electronic states (3 atoms): 13 s on one H200.", "ωB97M-V single point of a molecule in our DFT code, with a search for lower electronic states (3 atoms): 22 s on one H200.", "r²SCAN+rVV10 single point of the bulk crystal in our DFT code, with a search for lower electronic states (3 atoms): 4 s on 16 vCPUs (AMD EPYC).", "rev-vdW-DF2 single point of the bulk crystal in our DFT code, with a search for lower electronic states (3 atoms): 5 s on 16 vCPUs (AMD EPYC).", "RPBE single point of the bulk crystal in our DFT code, with a search for lower electronic states (3 atoms): 4 s on 16 vCPUs (AMD EPYC).", "HSE06-D3(BJ) single point of the bulk crystal in our DFT code, with a search for lower electronic states (3 atoms): 46 s on 16 vCPUs (AMD EPYC).", "ωB97M-V single point of the bulk crystal in our DFT code, with a search for lower electronic states (3 atoms): 14 s on one H200."]}